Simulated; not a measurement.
{"film": "amorphous In–Ga–Zn oxide (In:Ga:Zn = 2:1:3)", "defect": "one added H", "method": "Plane-wave PAW DFT in VASP 6.6.1, with the potentials In_d, Ga_d_GW, Zn, O and H, at 450 eV, in a periodic amorphous cell of about 72 metal atoms, made self-consistent at the one k-point (¼, ¼, ¼). Each run begins with a rough one in PBEsol, which in a charged cell gives a BRMIX warning, as it starts from neutral atoms. Every run is a single point at a structure that r²SCAN relaxed in our DFT code, in a cell that a learned potential had quenched. A defect's structure is a minimum from a search about one site. It needn't be the lowest there, nor its charge the stable one. The cell has one defect for about 100 O, and a uniform background cancels any charge. Its O are matched to the perfect film's by the least movement, which also names any vacant site, and a distance from the defect is from the nearest of that site and its H. r²SCAN and LAK are meta-GGAs, and HSE06 is a screened hybrid. A quadrupole coupling, as NMR sees it, is C_Q = eQV_zz/h, where V_zz is the largest principal value in size of the electric field gradient at the nucleus, with the atoms at rest and no spin. η is that tensor's asymmetry, from 0 to 1, and near 1 the sign of C_Q means little. Q is 2.85783 for ²H, −25.58 for ¹⁷O, 772 for ¹¹⁵In, 107 for ⁷¹Ga and 122 for ⁶⁷Zn, in mb (Pyykkö, Mol. Phys. 116, 1328, 2018), the last good to 8%. The cores are frozen, so their polarisation is left out. The atoms described are any H, any hydroxyl's O, the nearest metal to any H on metal and, where electrons are trapped, the nearby metal or pair of metals whose spheres gain most s electrons in r²SCAN. Beside an H, those must also match the metals that hold the electrons in our DFT code. If that leaves no O or no metal, the most changed one is added, which is that within 4 Å whose 1s level the defect moves most, up or down. In, Ga and Zn count as bonded to O within 2.65, 2.35 and 2.5 Å, and to H within 2.45, 2.2 and 2.25, and H to O within 1.3. Sites with no such form, which can be most of them, give no value. Two sites that lead to one form count once, and a quantity is over those that have it in all its methods.", "film's_making": "The film is modelled by 7 cubic, periodic and stoichiometric cells of 162 atoms, with no surface and no hydrogen of their own. A learned potential cooled each from a melt, at 10 K/ps from 1,900 to 700 K, at no pressure. 3 more of this film's cells were dropped for beginning to crystallise. r²SCAN relaxed the cells to zero pressure, though a cube keeps a shear stress of about 1 GPa, and aged them: it put a vacancy (neutral, and +2) or a proton at each O, or a hydride beside each metal atom, relaxed, undid that and relaxed again, and kept any form that was over 0.04 eV lower with no O–O or metal–metal bond. A wider search can still find lower ones. A sputtered or ALD film isn't made so, and its structure may differ.", "known_errors": "Against PySCF's r²SCAN with all electrons in 11 small molecules, the gradients at In, Ga and Zn were on average 10 to 12% too small with the usual potentials, and 2 to 4% with semicore ones, which free the next s and p shells. With either they were about 4% too small at O, and 3% too large at H. In four cells of amorphous InGaZnO₄, semicore potentials raised In's by 10%, Ga's by 9% and Zn's by 4%. No value here is corrected for that. In five defects' cells with the usual potentials, a cutoff of 600 eV or four k-points moved an element's in r²SCAN by under 1% on average. No larger cell was tried, and no second code has repeated a film.", "lab_check": "Against seven measured couplings of Zn, Ga and O in crystalline oxides and hydroxides, r²SCAN's median miss was 20%, which misses our bar of 15%, LAK's 20% and HSE06's 18%. r²SCAN's were 20 to 26% too small at three Ga, 43% at the one Zn, and up to 17% too large at three O. With semicore potentials, which we tried afterwards, its median miss was 18%. We found none at In or H, or in a film.", "summary_of": "Quadrupole couplings", "density_g/cm³": 6.06, "cells": 7, "the size of ²H's C_Q at a hydroxyl's H at charge +1, in MHz": {"values": 29, "how_many_of_those_are_of_a_form_that": {"lies over another that a wider search found at its site": 3, "leaves a lasting rearrangement of the film": 11}, "mean": {"r²SCAN": 0.231, "LAK": 0.229, "HSE06": 0.232}, "standard_deviation": {"r²SCAN": 0.049, "LAK": 0.051, "HSE06": 0.05}, "least": {"r²SCAN": 0.122, "LAK": 0.116, "HSE06": 0.121}, "most": {"r²SCAN": 0.308, "LAK": 0.309, "HSE06": 0.309}, "mean_by_the_atom's_neighbours,_or_for_a_hydroxyl's_H_by_its_O's": {"In2Zn (8 values)": {"r²SCAN": 0.228, "LAK": 0.227, "HSE06": 0.229}, "In3 (3 values)": {"r²SCAN": 0.251, "LAK": 0.25, "HSE06": 0.252}, "InGaZn (5 values)": {"r²SCAN": 0.248, "LAK": 0.247, "HSE06": 0.25}, "InZn2 (5 values)": {"r²SCAN": 0.202, "LAK": 0.199, "HSE06": 0.203}, "Zn3 (5 values)": {"r²SCAN": 0.229, "LAK": 0.227, "HSE06": 0.23}}}, "the size of ²H's C_Q at a hydroxyl's H at charge −1 (with two electrons trapped on metals), in MHz": {"values": 29, "how_many_of_those_are_of_a_form_that": {"leaves a lasting rearrangement of the film": 18, "is of a sort that in HSE06 is almost never as stable as charge +1, except in Ga-rich films with no In": 29, "is shallow in r²SCAN, and may ionise in a larger cell": 16, "lies over another that a wider search found at its site": 6, "relaxes to another structure in HSE06": 2}, "mean": {"r²SCAN": 0.216, "LAK": 0.214, "HSE06": 0.217}, "standard_deviation": {"r²SCAN": 0.059, "LAK": 0.062, "HSE06": 0.06}, "least": {"r²SCAN": 0.09, "LAK": 0.082, "HSE06": 0.089}, "mean_by_the_atom's_neighbours,_or_for_a_hydroxyl's_H_by_its_O's": {"In2Zn (5 values)": {"r²SCAN": 0.2, "LAK": 0.197, "HSE06": 0.2}, "InZn2 (6 values)": {"r²SCAN": 0.252, "LAK": 0.251, "HSE06": 0.254}, "Zn3 (4 values)": {"r²SCAN": 0.205, "LAK": 0.202, "HSE06": 0.206}}}, "the size of ²H's C_Q at an H on metal at charge −1, in MHz": {"values": 28, "how_many_of_those_are_of_a_form_that": {"leaves a lasting rearrangement of the film": 13, "is of a sort that usually isn't the lowest at this charge": 28, "relaxes to another structure in HSE06": 1, "lies over another that a wider search found at its site": 1}, "mean": {"r²SCAN": 0.062, "LAK": 0.064, "HSE06": 0.064}, "standard_deviation": {"r²SCAN": 0.017, "LAK": 0.018, "HSE06": 0.018}, "least": {"r²SCAN": 0.026, "LAK": 0.027, "HSE06": 0.027}, "most": {"r²SCAN": 0.094, "LAK": 0.097, "HSE06": 0.095}, "mean_by_the_atom's_neighbours,_or_for_a_hydroxyl's_H_by_its_O's": {"GaZn (3 values)": {"r²SCAN": 0.069, "LAK": 0.072, "HSE06": 0.071}, "In (4 values)": {"r²SCAN": 0.05, "LAK": 0.052, "HSE06": 0.051}, "InGa (3 values)": {"r²SCAN": 0.066, "LAK": 0.069, "HSE06": 0.068}, "InZn (5 values)": {"r²SCAN": 0.067, "LAK": 0.069, "HSE06": 0.07}, "Zn2 (7 values)": {"r²SCAN": 0.061, "LAK": 0.062, "HSE06": 0.063}, "Zn3 (3 values)": {"r²SCAN": 0.061, "LAK": 0.063, "HSE06": 0.063}}}, "the size of ¹¹⁵In's C_Q at a metal with a share of the trapped electrons at charge −1 (with two electrons trapped on metals), in MHz": {"values": 29, "how_many_of_those_are_of_a_form_that": {"leaves a lasting rearrangement of the film": 18, "is of a sort that in HSE06 is almost never as stable as charge +1, except in Ga-rich films with no In": 29, "is shallow in r²SCAN, and may ionise in a larger cell": 13, "lies over another that a wider search found at its site": 4, "relaxes to another structure in HSE06": 2}, "mean": {"r²SCAN": 311, "LAK": 323, "HSE06": 333}, "standard_deviation": {"r²SCAN": 103, "LAK": 103, "HSE06": 107}, "least": {"r²SCAN": 150, "LAK": 145, "HSE06": 155}, "most": {"r²SCAN": 543, "LAK": 550, "HSE06": 564}, "mean_by_the_atom's_neighbours,_or_for_a_hydroxyl's_H_by_its_O's": {"3 O (6 values)": {"r²SCAN": 287, "LAK": 298, "HSE06": 306}, "4 O (15 values)": {"r²SCAN": 306, "LAK": 318, "HSE06": 327}, "5 O (7 values)": {"r²SCAN": 309, "LAK": 322, "HSE06": 335}}}, "the size of ¹¹⁵In's C_Q at the most changed metal within 4 Å at charge +1, in MHz": {"values": 12, "how_many_of_those_are_of_a_form_that": {"lies over another that a wider search found at its site": 1, "leaves a lasting rearrangement of the film": 2}, "mean": {"r²SCAN": 204, "LAK": 202, "HSE06": 216}, "standard_deviation": {"r²SCAN": 76, "LAK": 75, "HSE06": 80}, "least": {"r²SCAN": 33, "LAK": 33, "HSE06": 37}, "most": {"r²SCAN": 290, "LAK": 288, "HSE06": 307}, "mean_by_the_atom's_neighbours,_or_for_a_hydroxyl's_H_by_its_O's": {"5 O (6 values)": {"r²SCAN": 218, "LAK": 215, "HSE06": 231}, "6 O (5 values)": {"r²SCAN": 196, "LAK": 196, "HSE06": 207}}}, "the size of ¹¹⁵In's C_Q at the nearest metal to an H on metal at charge −1, in MHz": {"values": 6, "how_many_of_those_are_of_a_form_that": {"leaves a lasting rearrangement of the film": 3, "is of a sort that usually isn't the lowest at this charge": 6}, "mean": {"r²SCAN": 333, "LAK": 331, "HSE06": 350}, "standard_deviation": {"r²SCAN": 117, "LAK": 117, "HSE06": 123}, "least": {"r²SCAN": 121, "LAK": 118, "HSE06": 128}, "most": {"r²SCAN": 470, "LAK": 466, "HSE06": 494}, "mean_by_the_atom's_neighbours,_or_for_a_hydroxyl's_H_by_its_O's": {"4 O and 1 H (3 values)": {"r²SCAN": 357, "LAK": 355, "HSE06": 374}, "5 O and 1 H (3 values)": {"r²SCAN": 309, "LAK": 307, "HSE06": 326}}}, "the size of ¹⁷O's C_Q at a hydroxyl's O at charge +1, in MHz": {"values": 29, "how_many_of_those_are_of_a_form_that": {"lies over another that a wider search found at its site": 3, "leaves a lasting rearrangement of the film": 11}, "mean": {"r²SCAN": 5.12, "LAK": 5.37, "HSE06": 5.16}, "standard_deviation": {"r²SCAN": 0.98, "LAK": 1.01, "HSE06": 0.97}, "least": {"r²SCAN": 2.87, "LAK": 3.1, "HSE06": 2.97}, "most": {"r²SCAN": 6.83, "LAK": 7.13, "HSE06": 6.82}, "mean_by_the_atom's_neighbours,_or_for_a_hydroxyl's_H_by_its_O's": {"In2Zn (8 values)": {"r²SCAN": 5.08, "LAK": 5.38, "HSE06": 5.09}, "In3 (3 values)": {"r²SCAN": 5.51, "LAK": 5.8, "HSE06": 5.5}, "InGaZn (5 values)": {"r²SCAN": 5.47, "LAK": 5.73, "HSE06": 5.49}, "InZn2 (5 values)": {"r²SCAN": 4.73, "LAK": 4.92, "HSE06": 4.79}, "Zn3 (5 values)": {"r²SCAN": 4.7, "LAK": 4.99, "HSE06": 4.77}}}, "the size of ¹⁷O's C_Q at a hydroxyl's O at charge −1 (with two electrons trapped on metals), in MHz": {"values": 29, "how_many_of_those_are_of_a_form_that": {"leaves a lasting rearrangement of the film": 18, "is of a sort that in HSE06 is almost never as stable as charge +1, except in Ga-rich films with no In": 29, "is shallow in r²SCAN, and may ionise in a larger cell": 16, "lies over another that a wider search found at its site": 6, "relaxes to another structure in HSE06": 2}, "mean": {"r²SCAN": 4.96, "LAK": 5.21, "HSE06": 5.01}, "standard_deviation": {"r²SCAN": 1.46, "LAK": 1.47, "HSE06": 1.44}, "least": {"r²SCAN": 1.35, "LAK": 1.58, "HSE06": 1.45}, "mean_by_the_atom's_neighbours,_or_for_a_hydroxyl's_H_by_its_O's": {"In2Zn (5 values)": {"r²SCAN": 4.19, "LAK": 4.52, "HSE06": 4.21}, "InZn2 (6 values)": {"r²SCAN": 5.57, "LAK": 5.9, "HSE06": 5.57}, "Zn3 (4 values)": {"r²SCAN": 4.41, "LAK": 4.73, "HSE06": 4.46}}}, "the size of ¹⁷O's C_Q at the most changed O within 4 Å at charge −1, in MHz": {"values": 28, "how_many_of_those_are_of_a_form_that": {"leaves a lasting rearrangement of the film": 13, "is of a sort that usually isn't the lowest at this charge": 28, "relaxes to another structure in HSE06": 1, "lies over another that a wider search found at its site": 1}, "mean": {"r²SCAN": 3.69, "LAK": 3.48, "HSE06": 3.86}, "standard_deviation": {"r²SCAN": 1.23, "LAK": 1.13, "HSE06": 1.28}, "least": {"r²SCAN": 0.91, "LAK": 0.91, "HSE06": 1.0}, "most": {"r²SCAN": 5.85, "LAK": 5.51, "HSE06": 6.08}, "mean_by_the_atom's_neighbours,_or_for_a_hydroxyl's_H_by_its_O's": {"GaZn3 (3 values)": {"r²SCAN": 2.94, "LAK": 2.84, "HSE06": 3.02}, "In2Ga (3 values)": {"r²SCAN": 4.77, "LAK": 4.47, "HSE06": 4.98}, "In2Zn (3 values)": {"r²SCAN": 3.78, "LAK": 3.53, "HSE06": 4.0}, "InGaZn (3 values)": {"r²SCAN": 4.58, "LAK": 4.21, "HSE06": 4.83}, "InGaZn2 (3 values)": {"r²SCAN": 3.26, "LAK": 3.12, "HSE06": 3.41}, "InZn3 (3 values)": {"r²SCAN": 1.63, "LAK": 1.56, "HSE06": 1.71}}}, "the size of ⁶⁷Zn's C_Q at a metal with a share of the trapped electrons at charge −1 (with two electrons trapped on metals), in MHz": {"values": 12, "how_many_of_those_are_of_a_form_that": {"is shallow in r²SCAN, and may ionise in a larger cell": 9, "leaves a lasting rearrangement of the film": 6, "is of a sort that in HSE06 is almost never as stable as charge +1, except in Ga-rich films with no In": 12, "lies over another that a wider search found at its site": 2}, "mean": {"r²SCAN": 20.5, "LAK": 21.2, "HSE06": 21.4}, "standard_deviation": {"r²SCAN": 8.8, "LAK": 8.7, "HSE06": 8.7}, "least": {"r²SCAN": 8.3, "LAK": 9.1, "HSE06": 9.4}}, "the size of ⁶⁷Zn's C_Q at the most changed metal within 4 Å at charge +1, in MHz": {"values": 13, "how_many_of_those_are_of_a_form_that": {"lies over another that a wider search found at its site": 1, "leaves a lasting rearrangement of the film": 8}, "mean": {"r²SCAN": 22.3, "LAK": 22.7, "HSE06": 23.1}, "standard_deviation": {"r²SCAN": 7.1, "LAK": 7.2, "HSE06": 7.4}, "least": {"r²SCAN": 10.9, "LAK": 11.2, "HSE06": 11.5}, "most": {"r²SCAN": 33.3, "LAK": 33.7, "HSE06": 35.0}, "mean_by_the_atom's_neighbours,_or_for_a_hydroxyl's_H_by_its_O's": {"4 O (9 values)": {"r²SCAN": 22.5, "LAK": 22.8, "HSE06": 23.4}, "5 O (4 values)": {"r²SCAN": 21.8, "LAK": 22.4, "HSE06": 22.4}}}, "the size of ⁶⁷Zn's C_Q at the nearest metal to an H on metal at charge −1, in MHz": {"values": 17, "how_many_of_those_are_of_a_form_that": {"is of a sort that usually isn't the lowest at this charge": 17, "relaxes to another structure in HSE06": 1, "leaves a lasting rearrangement of the film": 8}, "mean": {"r²SCAN": 19.1, "LAK": 19.5, "HSE06": 19.8}, "standard_deviation": {"r²SCAN": 6.9, "LAK": 7.1, "HSE06": 7.2}, "least": {"r²SCAN": 8.3, "LAK": 8.4, "HSE06": 8.7}, "most": {"r²SCAN": 37.9, "LAK": 38.9, "HSE06": 39.2}}, "the size of ⁷¹Ga's C_Q at a metal with a share of the trapped electrons at charge −1 (with two electrons trapped on metals), in MHz": {"values": 5, "how_many_of_those_are_of_a_form_that": {"is shallow in r²SCAN, and may ionise in a larger cell": 1, "leaves a lasting rearrangement of the film": 4, "lies over another that a wider search found at its site": 2, "is of a sort that in HSE06 is almost never as stable as charge +1, except in Ga-rich films with no In": 5}, "mean": {"r²SCAN": 22.6, "LAK": 24.2, "HSE06": 23.9}, "standard_deviation": {"r²SCAN": 7.8, "LAK": 7.8, "HSE06": 8.5}, "least": {"r²SCAN": 14.4, "LAK": 16.1, "HSE06": 15.2}, "most": {"r²SCAN": 31.7, "LAK": 34.0, "HSE06": 34.5}}, "the size of ⁷¹Ga's C_Q at the most changed metal within 4 Å at charge +1, in MHz": {"values": 4, "how_many_of_those_are_of_a_form_that": {"leaves a lasting rearrangement of the film": 1, "lies over another that a wider search found at its site": 1}, "mean": {"r²SCAN": 24.9, "LAK": 25.2, "HSE06": 25.9}, "standard_deviation": {"r²SCAN": 3.1, "LAK": 3.3, "HSE06": 3.2}, "least": {"r²SCAN": 20.2, "LAK": 20.3, "HSE06": 21.2}, "most": {"r²SCAN": 26.9, "LAK": 27.4, "HSE06": 27.9}}, "the size of ⁷¹Ga's C_Q at the nearest metal to an H on metal at charge −1, in MHz": {"values": 5, "how_many_of_those_are_of_a_form_that": {"is of a sort that usually isn't the lowest at this charge": 5, "lies over another that a wider search found at its site": 1, "leaves a lasting rearrangement of the film": 2}, "mean": {"r²SCAN": 14.7, "LAK": 14.8, "HSE06": 14.9}, "standard_deviation": {"r²SCAN": 7.0, "LAK": 7.2, "HSE06": 7.2}, "least": {"r²SCAN": 8.6, "LAK": 8.5, "HSE06": 8.6}, "most": {"r²SCAN": 25.9, "LAK": 26.4, "HSE06": 26.6}}}